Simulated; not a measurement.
{"formula": "Hf2Zr", "space_group": "I4/mmm", "property": "Bader charges", "method": {"name": "r²SCAN, with Bader's analysis of the density", "program": "our DFT code", "known_error": "In our tests on over 100 crystals, our DFT code's and VASP's mean charges of an element differed by 0.01 e in the median, and by about 0.3 e at most, in perchlorates, where our DFT code's match a calculation with all the electrons."}, "notes": ["A Bader charge is not an oxidation state: in a salt it's usually smaller, and in an alloy it also counts how the atoms share the space.", "Our own script averages the atoms' charges, and gives any maximum of the density on a bond between two like atoms of a non-metal or metalloid to those atoms.", "Electrons between the atoms, as in an electride, count as an atom's unless the density has a maximum there.", "The values leave out spin–orbit coupling."], "structure": {"cell": {"a": 3.173, "c": 13.548}, "sites": [["Hf", "4e", 0, 0, 0.3303], ["Zr", "2a", 0, 0, 0]], "relaxed_in": "r²SCAN", "starting_structure": "a calculated one from the Alexandria database"}, "values": {"mean_charges_e": {"Hf": -0.1, "Zr": 0.27}, "mean_basin_volumes_Å3": {"Hf": 23.2, "Zr": 21.4}, "electrons_outside_the_atoms_per_formula_unit": 0.07}, "ground_state": {"method": "r²SCAN", "program": "our DFT code", "energy_above_hull_meV_per_atom": 93, "magnetic_order": "none"}, "notes_on_the_results": {"notes": ["The density has maxima away from the nuclei, whose 0.07 electrons per formula unit belong to no atom.", "The remaining notes are on the crystal's structure and ground state.", "Another structure of this formula, one from Alexandria in space group Cmcm, lies 74 meV per atom below the crystal."]}, "run_times": {"this_property": ["Our DFT code, r²SCAN single point with Bader charges (3 atoms, 3,087 k-points): 27 s on 4 vCPUs (Intel Xeon)."]}}